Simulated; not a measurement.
{"formula": "AgGa5Se8", "space_group": "P-42m", "property": "lattice thermal conductivity", "of": {"temperature_K": 600}, "method": {"name": "the phonons' Boltzmann equation with three-phonon, four-phonon and isotope scattering, and wave-like tunnelling between branches, on forces from r²SCAN+rVV10", "program": "The DFT code, phono3py 4.13 and FourPhonon 1.3, with our own scripts for the force constants", "known_error": "In our test of r²SCAN near 300 K on 44 crystals that are bonded in three dimensions, it lay typically 13% above single crystals' measured values and 50% above polycrystals', and one in ten was off by a factor of 2."}, "notes": ["The crystal is taken as perfectly ordered, and any mixing of its elements on one kind of site, as in a solid solution, would usually lower the conductivity, and greatly if their masses differ widely.", "The conductivity is a mean over directions, for the perfect lattice as it is at 0 K, whether or not that survives to this temperature.", "The force constants were fitted to the forces in 100 randomly displaced supercells, with Born charges found by perturbation theory with r²SCAN.", "The strongest bonds set the cubic forces' share, which says little of a loosely held atom.", "The carriers' medians are weighted by the heat that each mode carries, and that of the free path needn't be the product of the other two. These medians follow whichever modes still carry the heat, so more scattering can raise them.", "The carriers' speed along a direction is only its part that way, and the figures that name no direction are of the mean.", "Branches are counted from the lowest at each wavevector.", "The phonons' mesh has 605 wavevectors, and a listed mode's share of the heat is that of all its equivalent wavevectors together. The modes nearest Γ also stand for the longer waves that the mesh misses, so their shares, and those of the lowest frequencies, depend on the mesh. The four-phonon rates are sampled at random, so the lifetime and share of a mode that is scattered mostly that way can be far off.", "Tunnelling between branches is in the conductivity, and is left out of the shares of the heat and of the medians.", "An element's sites are numbered in the order in which the structure lists them.", "Wavevectors q are in the reciprocal axes of the conventional cell.", "The remaining notes are on the crystal's structure and ground state.", "r²SCAN+rVV10 puts Cu's and Ag's filled d levels too high, so such a compound's gap is typically 0.6 to 1.1 eV too narrow, and can close."], "structure": {"cell": {"a": 5.449, "c": 11.534}, "sites": [["Ag", "1a", 0, 0, 0], ["Ga", "1b", 0.5, 0.5, 0.5], ["Ga", "4m", 0, 0.5, 0.2555], ["Se", "4n", 0.232, 0.232, 0.3896], ["Se", "4n", 0.2718, 0.2718, 0.8649]], "relaxed_in": "r²SCAN+rVV10", "starting_structure": "a calculated one, made by putting other elements into a structure from the Materials Project or the Crystallography Open Database and relaxing it with the learned potential PET-OMat"}, "values": {"conductivity_W_per_m_K": 1.4, "conductivity_by_axis_W_per_m_K": {"a": 1.8, "b": 1.8, "c": 0.52}, "isotopically_pure_conductivity_W_per_m_K": 1.4, "conductivity_in_100_nm_grains_W_per_m_K": 1.1, "conductivity_by_axis_within_one_100_nm_grain_W_per_m_K": {"a": 1.4, "b": 1.4, "c": 0.33}, "frequency_below_which_heat_is_carried_in_100_nm_grains_cm-1": {"50%": 51, "90%": 94}, "percent_of_heat_by_the_lowest_three_branches_in_100_nm_grains": 45, "lattice_thermal_diffusivity_mm2_per_s": 0.82, "isochoric_heat_capacity_MJ_per_m3_K": 1.67, "heat_carriers": {"median_free_path_nm": 11, "median_speed_km_per_s": 1.6, "median_lifetime_ps": 6.7, "percent_of_heat_capacity_that_carries_half_the_heat": 1.2}, "heat_carriers_along_the_best_direction": {"median_speed_km_per_s": 1.2, "median_lifetime_ps": 5.2, "percent_of_heat_capacity_that_carries_half_the_heat": 1.0}, "heat_carriers_along_the_worst_direction": {"median_speed_km_per_s": 1.5, "median_lifetime_ps": 36, "percent_of_heat_capacity_that_carries_half_the_heat": 0.05}, "frequency_below_which_heat_is_carried_cm-1": {"50%": 35, "90%": 89}, "percent_of_heat_by_frequency_cm-1": {"0 to 20": 33, "20 to 40": 21, "40 to 60": 12, "60 to 80": 17, "80 to 100": 11, "100 to 120": 1, "120 to 140": 1, "over 140": 5}, "percent_of_heat_by_branch": {"1": 23, "2": 18, "3": 16, "4": 4, "5": 4, "6": 3, "7 to 42": 32}, "modes_that_carry_the_most_heat": [{"branch": 3, "at": "q = (1/11, 0, 0)", "equivalent_wavevectors": 4, "frequency_cm-1": 20, "speed_km_per_s": 3.5, "lifetime_ps": 40, "percent_of_heat": 6.0}, {"branch": 1, "at": "q = (1/11, 0, 0)", "equivalent_wavevectors": 4, "frequency_cm-1": 10, "speed_km_per_s": 2.0, "lifetime_ps": 99, "percent_of_heat": 4.8}, {"branch": 1, "at": "q = (1/11, 0, 1/5)", "equivalent_wavevectors": 8, "frequency_cm-1": 13, "speed_km_per_s": 1.6, "lifetime_ps": 67, "percent_of_heat": 3.7}, {"branch": 2, "at": "q = (1/11, 0, 0)", "equivalent_wavevectors": 4, "frequency_cm-1": 15, "speed_km_per_s": 2.5, "lifetime_ps": 42, "percent_of_heat": 3.4}, {"branch": 2, "at": "q = (1/11, 0, 1/5)", "equivalent_wavevectors": 8, "frequency_cm-1": 19, "speed_km_per_s": 2.3, "lifetime_ps": 21, "percent_of_heat": 2.4}, {"branch": 3, "at": "q = (0, 0, 1/5)", "equivalent_wavevectors": 2, "frequency_cm-1": 18, "speed_km_per_s": 3.0, "lifetime_ps": 38, "percent_of_heat": 2.2}, {"branch": 1, "at": "q = (1/11, 1/11, 0)", "equivalent_wavevectors": 4, "frequency_cm-1": 12, "speed_km_per_s": 1.4, "lifetime_ps": 94, "percent_of_heat": 2.1}, {"branch": 3, "at": "q = (1/11, 0, 1/5)", "equivalent_wavevectors": 8, "frequency_cm-1": 26, "speed_km_per_s": 2.7, "lifetime_ps": 12, "percent_of_heat": 2.0}], "heat_capacity_weighted_anharmonic_linewidth_percent_of_frequency": 3.9, "cubic_forces_at_classical_thermal_displacements_percent_of_harmonic": 26, "four_phonon_percent_of_heat_carrying_phonons_scattering": 27, "tunnelling_percent_of_conductivity": 14}, "ground_state": {"method": "r²SCAN+rVV10", "program": "dft", "energy_above_hull_meV_per_atom": 6, "magnetic_order": "none"}, "notes_on_the_results": {"notes": ["The conductivity would be 36% higher without four-phonon scattering, and 1% lower in the relaxation-time approximation.", "Our own correction for the longest sound waves, which phono3py's mesh samples poorly, gives 11% of the conductivity.", "The grains' walls are taken to scatter every phonon. The conductivity in grains includes 0.20 W/(m K) of tunnelling, which was calculated again with the walls' scattering added to the modes' widths. The values by axis within one grain include tunnelling.", "Tunnelling isn't calculated again for the mean values without four-phonon scattering and with one isotope of each element, but is held at 0.20 W/(m K).", "By the fitted force constants, the lowest optical mode at Γ is 39 cm⁻¹, moving the atoms mostly perpendicular to c, with 45% of its kinetic energy on Ag, 41% on Se (35% on Se2) and 14% on Ga (12% on Ga2); and the lowest mode of the waves that double the cell, at Z, is 18 cm⁻¹, moving the atoms mostly perpendicular to c, with 55% of its kinetic energy on Se (30% on Se1 and 25% on Se2), 31% on Ga (24% on Ga2) and 13% on Ag. Under 40 cm⁻¹ the fit can be off by tens of cm⁻¹, and can hide a weak instability. A mode can be low because its atoms are heavy, so these shares needn't show which atom is held most loosely.", "A separate calculation of its harmonic spectrum, by frozen waves, found no imaginary mode at its own wavevectors."]}, "run_times": {"this_property": ["Drawing of randomly displaced supercells: 1 s on 4 vCPUs (AMD EPYC).", "r²SCAN+rVV10 single point, 104 runs: from 10 s (42 atoms, 6 k-points) to 53 s (70 atoms, 10 k-points) on 16 vCPUs (AMD EPYC), summing to 48 min.", "r²SCAN DFPT permittivity and Born charges with their ground state (14 atoms, 64 k-points, further k-points of its own for the field's response): 2.6 min on 4 vCPUs (AMD EPYC 9R45).", "phono3py and FourPhonon, phonon Boltzmann transport with three-phonon scattering and randomly sampled four-phonon processes, after a fit of force constants to given forces (14 atoms, 605 three-phonon q-points): 3.8 min on 16 vCPUs (AMD EPYC).", "Together these used 14 vCPU-hours."]}}